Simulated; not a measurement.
{"formula": "Ba2CrO4", "space_group": "Pnma", "property": "electric field gradients and quadrupole couplings", "method": {"name": "r²SCAN+U (U = 1 eV on Cr)", "program": "dft", "known_error": "In our tests on 74 crystals, none a known magnet or with a U, 83 quadrupole couplings lay typically 10% from the measured ones, but small ones can be far off, and in four salts with nearly degenerate d orbitals Fe's Mössbauer splittings were mostly 1.6 to 3 times too large."}, "notes": ["The gradients are for atoms at rest. Vzz is the tensor's principal value of largest size. A coupling is the size of eQVzz/h, for the isotope's tabulated quadrupole moment Q (Stone, IAEA, INDC(NDS)-0833, 2021). A site's number counts its element's sites in the structure's order.", "The gradients are those of the magnetic state, whose order, uneven filling of the orbitals or slight distortion can give a site a gradient or an asymmetry that the structure's symmetry forbids. Where it makes a site's atoms differ, the largest is given. An NQR line leaves out the hyperfine field of that order, which would split it.", "The remaining notes are on the crystal's structure and ground state.", "In our tests on oxides, the gap in r²SCAN with a U missed measured ones by 0.5 eV on average, and was about as often too wide as too narrow.", "r²SCAN+U can choose the wrong magnetic order, or give one to a crystal that really has none."], "caution": "Some of these results are doubtful; see the notes after them.", "values": {"sites": {"Ba1": {"Vzz_1e21_V_per_m2": 11.7, "asymmetry": 0.9, "isotope": "137Ba", "quadrupole_coupling_size_MHz": 66.9, "highest_NQR_line_MHz": 37.7}, "Ba2": {"Vzz_1e21_V_per_m2": -6.73, "asymmetry": 0.97, "isotope": "137Ba", "quadrupole_coupling_size_MHz": 38.4, "highest_NQR_line_MHz": 22.0}, "Cr": {"Vzz_1e21_V_per_m2": 1.28, "asymmetry": 0.08, "isotope": "53Cr", "quadrupole_coupling_size_MHz": 4.63, "highest_NQR_line_MHz": 2.31}, "O1": {"Vzz_1e21_V_per_m2": 2.65, "asymmetry": 0.12, "Vzz_axis": "along a (towards a neighbouring Cr)", "isotope": "17O", "quadrupole_coupling_size_MHz": 1.64, "highest_NQR_line_MHz": 0.49}, "O2": {"Vzz_1e21_V_per_m2": 3.85, "asymmetry": 0.1, "Vzz_axis": "towards a neighbouring Cr", "isotope": "17O", "quadrupole_coupling_size_MHz": 2.38, "highest_NQR_line_MHz": 0.713}, "O3": {"Vzz_1e21_V_per_m2": 3.09, "asymmetry": 0.32, "Vzz_axis": "towards a neighbouring Cr", "isotope": "17O", "quadrupole_coupling_size_MHz": 1.91, "highest_NQR_line_MHz": 0.563}}}, "structure": {"cell": {"a": 7.638, "b": 5.9, "c": 10.525}, "sites": [["Ba", "4c", 0.0058, 0.25, 0.1961], ["Ba", "4c", 0.3493, 0.25, 0.9261], ["Cr", "4c", 0.2816, 0.25, 0.5783], ["O", "4c", 0.0106, 0.25, 0.9197], ["O", "4c", 0.1887, 0.25, 0.4217], ["O", "8d", 0.1916, 0.0046, 0.648]], "relaxed_in": "r²SCAN+U (U = 1 eV on Cr)", "starting_structure": "a measured one from the Crystallography Open Database"}, "ground_state": {"method": "r²SCAN+U", "program": "dft", "energy_above_hull_meV_per_atom": 0, "magnetic_order": "ferrimagnetic", "kind_of_order_is_decided_in_this_method": false}, "notes_on_the_results": {"notes": ["By Löwdin's projections, O1's p orbital along the axis of Vzz holds 1.56 electrons, and the two across it 1.68 each on average; O2's p orbital along the axis of Vzz holds 1.56 electrons, and the two across it 1.69 each on average; O3's p orbital along the axis of Vzz holds 1.56 electrons, and the two across it 1.69 each on average. These counts move charge from anions to cations, so they compare only between sites with like neighbours, and to about 0.03 electron. In our tests an imbalance of under 0.2 electron followed the gradient poorly.", "Where the asymmetry is near 1, Vzz's sign and axis say little.", "The remaining notes are on the crystal's structure and ground state.", "The crystal's relaxation began in space group Pna2_1 with 28 atoms in the primitive cell, and ended within 0.03 Å of the higher symmetry of space group Pnma.", "The magnetic order is undecided, since the lowest states are too close to rank with confidence.", "The gap depends on the order: in r²SCAN+U and on the same k-points, another state, with opposed spins and no net moment, has a gap that is 0.07 eV wider.", "The electrons with a U may settle in several states, and this is the lowest that a search found in this cell."]}, "run_times": {"this_property": ["r²SCAN+U single point with electric field gradients (28 atoms, 80 k-points, spin-polarised): 1.7 min on 16 vCPUs (AMD EPYC).", "r²SCAN+U single point (28 atoms, 80 k-points, spin-polarised): 2.0 min on 16 vCPUs (AMD EPYC).", "Together these used 59 vCPU-minutes."]}}